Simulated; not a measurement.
{"step": "Al(Me-amd)Cl* → AlCl* + Me-amd*", "abbreviations": {"Me-amd": "N,N'-dimethylacetamidinate, C4H9N2"}, "face": "η₂-CuAl(001)", "about": "Part of a network of reactions for the thermal atomic layer deposition of CuAl on itself. The slab was cut from the crystal at rev-vdW-DF2's lattice (a = 12.064, b = 4.085, c = 6.914 Å), and is 11.3 Å thick, with its lowest 70% of atoms held and Al and Cu outermost. That cell is monoclinic, with β = 124.9°. In rev-vdW-DF2 it had the lowest surface energy of 43 endings of 6 low-index faces that aren't polar, each in its smallest cell, at chemical potentials midway between those of the film's equilibria with its two neighbouring solids. In rev-vdW-DF2's tests of this slab with Cl, CO and an adatom, a finer k-mesh than the energies' moved an energy of adsorption by up to 0.02 eV (1.6%), a wider cell (where the site was the same) by 0.01 eV (1.1%), and more held layers by 0.05 eV (3.6%), where the percentages are of those energies' mean size. The film is taken to be this form of the crystal, though it may grow in another, or be amorphous.", "method": "Plane-wave PAW DFT in our DFT code. rev-vdW-DF2 made the structures and vibrations, from starts that learned potentials proposed, and r²SCAN+rVV10, optB88-vdW and RPBE are single points on those structures. optB88-vdW is close kin to rev-vdW-DF2, so their agreement shows little, and RPBE has no dispersion, so it binds large fragments too weakly. A star marks what is adsorbed. Each fragment is alone in its cell on a clean face, where a film that grows is crowded and rough. Energies are electronic, with no zero-point energy unless they say so. The slab is Al60Cu55, with its lowest 80 atoms held, in a cell of 1.23 nm² by 30 Å, with a dipole correction. Its k-mesh is 2×2 shifted for structures and 3×3 shifted for energies, which are extrapolated from a Gaussian smearing of 0.2 eV. Each energy had a search for lower electronic states. rev-vdW-DF2's also tested for a magnet, and the other methods have spin only where it found one. Wavenumbers are with the slab held still, so by the reduced mass the stretch of a bond to one of its atoms is too low, by up to about half where that atom is much the lighter. Reactants and products are each at their lowest found, and apart, from runs that aren't among those timed here. Atoms count as bonded within 1.22 times the sum of their covalent radii plus 0.1 Å, and hollows of different stacking aren't told apart.", "search": "The learned potential PET-MAD began 32 scans, and refined the lowest, which it also tried at 24 other places. Another learned potential climbed from 32 copies of the lowest tops. DFT tried 2 of the lowest paths, and a lower one may exist. Moves between sites and conformers are taken to be faster than the step. One calculator jumped between all these structures, which is the likely cause of any warning on its trajectory's energy.", "known_errors": ["Against 15 barriers of small molecules on Ru, Rh, Ir and NiAl, derived from measurements (three are those of functionals that match molecular beams, one of them RPBE), the mean absolute error was 0.41 eV (46% of the mean size) in rev-vdW-DF2, 0.50 (55%) in r²SCAN+rVV10, 0.35 (39%) in optB88-vdW and 0.16 (18%) in RPBE. On average rev-vdW-DF2 put the 7 from the gas 0.56 eV (77%) too low, the 5 splittings on the surface 0.29 eV (31%) too low and the 3 recombinations 0.28 eV (22%) too high. In rev-vdW-DF2, 29 differences between them of over 0.2 eV (0.87 on average) were 58% off, and 86% had the right sign. So rev-vdW-DF2 missed our pass mark (0.2 eV and 25%, with differences under 50% off and 85% right in sign). RPBE met it. Trends between faces are barely tested. No measured case had a halogen, a precursor or a large ligand, or was on Mo or a silicide.", "In all 26 whole reactions that were checked against tabulated enthalpies (of metal halides, carbonyls and RuO₄), all four methods put the way from the gaseous precursor to the film too far uphill, by a mean 1.6 to 1.9 eV a molecule (47% to 57% of the mean size). Their spread doesn't show this error, and how it's shared among the steps is unknown.", "A random 162 steps were searched again on PET-MAD alone, about three times as hard and from another seed. In rev-vdW-DF2 its top was over 0.1 eV lower (about 14% of a typical barrier) in 24, and that much higher in 11. Only 10 of the lower ones were converged saddles that lead to the products, and those were at most 0.5 eV lower.", "As a test of the program alone, VASP made r²SCAN+rVV10 single points on the same structures for 1099 steps of smaller fragments without spin. Its barriers differed from our DFT code's by a mean 0.004 eV (0.6% of their mean size), and by at most 0.03."], "outcome": "The top is a saddle that was converged on DFT's forces, with a negative curvature along its mode. DFT relaxations from its two sides gave the structures before and after it. Those could stop at 0.05 eV/Å, so either may be a shelf and no true minimum.", "top_above_the_reactants_eV": {"rev-vdW-DF2": 0.98, "r²SCAN+rVV10": 1.12, "optB88-vdW": 1.0, "RPBE": 0.72, "range": "0.40 eV, 42% of their mean size (0.14 eV without RPBE)"}, "reaction_energy_eV": {"rev-vdW-DF2": 0.48, "r²SCAN+rVV10": 0.63, "optB88-vdW": 0.51, "RPBE": 0.23, "range": "0.40 eV, 86% of their mean size (0.15 eV without RPBE)", "signs": "agree"}, "rates": {"about": "By transition-state theory, at kT/h over the highest in free energy of the top and the two sides, with no tunnelling, diffusion or count of equivalent paths. Where two fragments meet, a constant is per site, and is to be multiplied by both coverages. The adsorbate's atoms vibrate harmonically on a rigid slab, with imaginary modes and those under 50 cm⁻¹ raised to that, which understates the entropy of what is loosely bound.", "°C": [200, 300, 400], "forward": {"rev-vdW-DF2_zero_point_change_to_the_top_eV": 0.01, "rev-vdW-DF2_prefactor_over_the_top_at_300_°C_per_s": "5.3e+13", "log10_rate_constant_per_s": {"rev-vdW-DF2": [3.1, 5.0, 6.3], "r²SCAN+rVV10": [1.6, 3.8, 5.3], "optB88-vdW": [2.9, 4.9, 6.2], "RPBE": [5.9, 7.3, 8.3], "range": [4.3, 3.5, 3.0], "range_without_RPBE": [1.5, 1.2, 1.0]}}, "backward": {"rev-vdW-DF2_zero_point_change_to_the_top_eV": 0.0, "rev-vdW-DF2_prefactor_over_the_top_at_300_°C_per_s": "2.7e+12", "log10_rate_constant_per_s": {"rev-vdW-DF2": [7.1, 8.0, 8.7], "r²SCAN+rVV10": [7.2, 8.2, 8.8], "optB88-vdW": [7.2, 8.1, 8.8], "RPBE": [7.1, 8.1, 8.7], "range": [0.1, 0.2, 0.1], "range_without_RPBE": [0.1, 0.2, 0.1]}}}, "in_rev-vdW-DF2": {"apart": {"Al(Me-amd)Cl*": "Al to 2 Al and 1 Cu; N to 1 Al (×2); C to 1 Al", "AlCl*": "Al to 3 Al and 2 Cu; Cl to 1 Al", "Me-amd*": "N to 1 Al (×2)"}, "along_the_path": {"before": {"eV_against_the_top_on_the_structures_mesh": -0.37, "parting_Al1–N12_Å": 2.04, "bonded": "Al to 2 Al and 1 Cu; N to 1 Al (×2)"}, "top": {"eV_against_the_top_on_the_structures_mesh": 0.0, "parting_Al1–N12_Å": 3.48, "bonded": "Al to 2 Al and 1 Cu; N to 1 Al (×2)"}, "after": {"eV_against_the_top_on_the_structures_mesh": -0.18, "parting_Al1–N12_Å": 4.29, "bonded": "Al to 2 Al and 2 Cu; N to 1 Al (×2)"}}, "at_the_top": {"bonds_to_the_slab_Å": {"Al1–Cu(s)": [2.33], "Al1–Al(s)": [2.52, 3.06], "N6–Al(s)": [1.95], "N12–Al(s)": [1.95]}, "own_bonds_Å": {"C2–N6": 1.47, "N6–C7": 1.34, "C7–C8": 1.51, "C7–N12": 1.35, "N12–C13": 1.47, "Al1–Cl17": 2.15}, "bader_charge_e": "not given, as its basins were doubtful", "work_function_eV": {"clean": 4.09, "with_it": 3.77}, "d_band_centre_of_the_bonded_atoms_when_clean_eV": -3.45, "largest_move_of_a_slab_atom_Å": 0.47, "wavenumbers_cm-1": "18 45 66 76 86 111 122 137 161 186 206 220 235 243 254 312 367 448 501 517 561 634 830 962 1005 1023 1077 1086 1104 1122 1145 1343 1366 1374 1407 1413 1434 1436 1442 1451 1466 1496 2903 2904 2953 2959 2961 2988 2992 3033 3068", "structure_Å": "Al1 0.00 0.00 2.00; C2 3.93 -0.99 2.91; H3 4.98 -0.82 3.18; H4 3.33 -1.15 3.83; H5 3.89 -1.93 2.33; N6 3.38 0.09 2.09; C7 3.15 1.27 2.69; C8 3.50 1.42 4.15; H9 2.70 1.01 4.79; H10 4.42 0.86 4.39; H11 3.66 2.47 4.42; N12 2.60 2.31 2.05; C13 2.07 3.41 2.88; H14 1.49 3.03 3.73; H15 2.87 4.08 3.25; H16 1.39 4.02 2.26; Cl17 0.09 -0.26 4.13; Al(s) -1.93 -1.04 -0.13; Cu(s) 0.53 -0.94 -0.07; Al(s) -0.53 1.71 0.23; Al(s) 2.99 -0.50 0.27; Al(s) 2.75 2.85 0.18"}}, "doubts": ["Some of these results are doubtful; see the notes after them."], "notes_on_the_results": {"doubts": ["On a rigid slab the saddle has no imaginary mode, so its lowest one is left out of the rates."]}, "run_times": ["a search for a fragment's poses with the learned potential PET-MAD (132 atoms): 1,270 s on 16 vCPUs (AMD EPYC).", "a search for a step's saddles with the learned potential PET-MAD (132 atoms): 2,277 s on 16 vCPUs (AMD EPYC).", "rev-vdW-DF2 search for a saddle and its ends in our DFT code, with the learned potential PET-MAD choosing the steps (132 atoms): 5,114 s on 16 vCPUs (Intel Xeon).", "rev-vdW-DF2 relaxation of a slab in our DFT code (115 atoms): 109 s on 16 vCPUs (Intel Xeon).", "rev-vdW-DF2 single point on a slab in our DFT code, with a search for lower electronic states, 3 runs (115 to 132 atoms): 36 to 618 s each on 16 vCPUs (AMD EPYC, Intel Xeon).", "r²SCAN+rVV10 single point on a slab in our DFT code, with a search for lower electronic states, 2 runs (115 to 132 atoms): 228 to 267 s each on 16 vCPUs (AMD EPYC).", "optB88-vdW single point on a slab in our DFT code, with a search for lower electronic states, 2 runs (115 to 132 atoms): 135 to 144 s each on 16 vCPUs (Intel Xeon).", "RPBE single point on a slab in our DFT code, with a search for lower electronic states, 2 runs (115 to 132 atoms): 85 to 161 s each on 16 vCPUs (AMD EPYC, Intel Xeon).", "searches for saddles and their ends with a learned potential, and not DFT (132 atoms): 24 s on one shared H100.", "rev-vdW-DF2 force constants of an adsorbate by finite differences in our DFT code, 3 runs (132 atoms): 870 to 1,131 s each on 16 vCPUs (AMD EPYC, Intel Xeon)."]}